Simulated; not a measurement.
{"formula": "BaNpTaO6", "space_group": "P-31c", "property": "magnetic ground state among collinear orders", "method": {"name": "r²SCAN", "program": "dft", "known_error": "On compounds of Ce, Yb and the actinides in our tests, it told rightly whether a magnet has a net moment or is an antiferromagnet in 29 of 41, and gave moments to 30 of 43 that have no magnetic order."}, "notes": ["The moments are spins alone, and a site's is that within a sphere whose radius is about 0.4 of its atom's shortest bond.", "The values with spin–orbit coupling rest on a further run, with no atom moved and the spins started along c. All the others leave it out. A small change in an actinide's spin doesn't show that the coupling matters little.", "A partly filled 5f shell has several states in r²SCAN, and a calculation can end in one that is up to 0.1 eV per atom above the lowest, with another gap and another ranking of the magnetic orders.", "The moments on neptunium are the spins alone, without the orbital moment, which opposes the spin and is usually as large or larger. The real moments on neptunium, and their order, may be quite different, or they may vanish.", "r²SCAN puts the filled 5f levels of neptunium too high and the empty ones too low, so the real gap may be much wider than r²SCAN's, as it was by 1.5 to 2 eV in our tests of three dioxides.", "With spin–orbit coupling a gap in r²SCAN is usually too narrow, so it needn't be nearer the real one than the gap without."], "caution": "Some of these results are doubtful; see the notes after them.", "structure": {"cell": {"a": 5.602, "c": 11.161}, "sites": [["Ba", "2b", 0, 0, 0], ["Np", "2c", "1/3", "2/3", 0.25], ["Ta", "2d", "2/3", "1/3", 0.25], ["O", "12i", 0.0187, 0.3935, 0.6504]], "relaxed_in": "r²SCAN", "starting_structure": "a calculated one from the Alexandria database"}, "values": {"magnetic_order": "ferromagnetic", "kind_of_order_is_decided_in_this_method": false, "net_moment_μB_per_formula_unit": 2.0, "magnetisation_T": 0.15, "site_moments_μB": {"Np": 1.81, "O": -0.03}, "with_spin_orbit": {"sizes_of_spin_moments_μB": {"Np": 1.68}, "net_spin_moment_μB_per_formula_unit": 1.89}, "without_it_on_the_same_k_points": {"sizes_of_spin_moments_μB": {"Np": 1.81}, "net_spin_moment_μB_per_formula_unit": 2.0}, "list_of_orders": [{"order": "parallel spins", "energy_meV_per_magnetic_atom": 0}, {"order": "spins opposed in none of the Np–Np pairs at 5.60 Å and half at 6.45 Å", "energy_meV_per_magnetic_atom": 0.1}, {"order": "spins opposed in none of the Np–Np pairs at 5.60 Å and all at 6.45 Å", "energy_meV_per_magnetic_atom": 0.1}, {"order": "spins opposed in 2/3 of the Np–Np pairs at 5.60 Å and half at 6.45 Å", "energy_meV_per_magnetic_atom": 4.9}]}, "ground_state": {"method": "r²SCAN", "program": "dft", "energy_above_hull_meV_per_atom": 96}, "notes_on_the_results": {"notes": ["By their coarse meshes of k-points, the list's energies can be several meV off.", "The magnetic order is undecided, since the lowest states are too close to rank with confidence. One of them has opposed spins and no net moment, and the values are for another.", "This is the lowest state found from seven collinear starts. The list's distances and energies, per Np, are from rougher runs with fewer k-points, on the structure relaxed from parallel spins. The list leaves out further states, from +4.9 up.", "A run with spin–orbit coupling can settle in several states, so it was started both afresh and from the saved density of a run without the coupling. The start from the density gives the values with the coupling, since it ended 111 meV per Np atom below the fresh start, which had a gap of 0.13 eV. These starts can't rule out a still lower state. Each run that read the density was on the DFT code, and its time includes a repeat of the run that saved it."]}}